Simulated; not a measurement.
{"reaction": "Mo(OiPr)6 + H2O → Mo(OH)(OiPr)5 + iPrOH", "what": "Exchange of OiPr in hexaisopropoxomolybdenum with H2O, in the gas", "ligands": {"OiPr": "isopropoxo", "OH": "hydroxo"}, "about": "Each species is calculated as one uncharged molecule in vacuum, in its lowest form found, whatever its form in a real solid, liquid or vapour. Molecules are chosen to fill series, and some have never been made.", "series": ["Exchange of X in MoX6 with H2O, in the gas"], "method": {"program": "The DFT code, in Gaussian basis sets, with all electrons and scalar relativity (X2C).", "structures": "Shapes, conformers and spins were searched with the learned potential OrbMol-v2. The lowest few of each spin were then relaxed in PBE0-D3(BJ), which also gave the harmonic vibrations. That used x2c-TZVPPall on C and H, and the energies' basis on other atoms.", "energies": "Single points on those structures, each with a search for lower electronic states, in x2c-TZVPPall (quadruple zeta from K on) with added diffuse functions, and with no counterpoise correction. Open shells are unrestricted, and so is a singlet where that lowers it. Each species has the spin that is lowest in ωB97M-V, which is the main method. ωB97M(2) is a double hybrid.", "thermal_terms": "An ideal gas at 1 bar, of rigid rotors with PBE0-D3(BJ)'s unscaled harmonic vibrations. The entropy of modes under about 100 cm⁻¹ is damped by Grimme's formula. Only one conformer counts, so entropies and free energies of floppy molecules are rough. All the methods share these terms, and the spin–orbit shift.", "charges_and_bond_orders": "Intrinsic charges and spin populations come from the DFT code's own form of intrinsic atomic orbitals, and bond orders are Wiberg–Mayer indices in similar orbitals.", "spin_orbit_coupling": "Its shift is that of self-consistent two-component PBE0, in a triple-zeta basis with spin–orbit core potentials on heavy atoms. A light degenerate radical has its first-order lowering instead, and a free F, Cl or Br atom has its hydride's shift plus that lowering (an atom's from the DFT code's built-in PBE atom)."}, "check_against_measurements": "This reaction counts as unchecked, as the check had too few cases like it. On 30 measured exchange enthalpies (nearly all the mean, per ligand, of replacing all of a centre's halides, methyls or hydrides with HF or water), ωB97M-V is off by a mean of 5 kJ/mol (11%), and passes the marks that were set beforehand.", "check_of_the_search": "Of 139 random reactions that were searched again, with 2.5 times the effort and other random starts, 0 of 263 species and 2 of 32 saddles came out over 4 kJ/mol lower. The largest fall in a barrier was 41 kJ/mol (13%). The reaction enthalpies moved by a mean of 0.1 kJ/mol (0.04%). That leaves out 1 whose repeat hadn't ended.", "products_less_reactants": {"enthalpy_at_298_K_kJ_per_mol": {"ωB97M-V": 18.4, "PBE0-D3(BJ)": 17.4, "r²SCAN-D4": 16.0, "ωB97M(2)": 20.8}, "agreement": "The 4 values agree on its sign. They span 5 kJ/mol, or 26% of ωB97M-V's.", "its_parts_kJ_per_mol": {"ωB97M-V electronic energy": 16.4, "spin–orbit shift": 0.0, "PBE0-D3(BJ) zero-point energy": 6.7, "heating to 298 K": -4.7}, "PBE0-D3(BJ)_entropy_at_298_K_J_per_mol_K": 41, "ωB97M-V_Gibbs_energy_at_1_bar_kJ_per_mol": {"298 K": 6, "500 K": -4, "700 K": -15}, "D3(BJ)_dispersion's_part_of_PBE0's_value_kJ_per_mol": 21.4}, "barrier": {"path": "One step, in the reactant's spin, in which one molecule of the co-reactant binds to the centre, and passes a hydrogen to the leaving ligand's donor atom. No other mechanism was searched, and one may be faster. Any complex of the two reactants isn't calculated here. Where a Lewis acid meets a base such as NH3 or H2O, the barrier from their complex can be higher by 100 kJ/mol or more.", "search": "It's the lowest found in 48 tries with the learned potential OrbMol-v2, refined in PBE0-D3(BJ). It was followed downhill to both sides in PBE0-D3(BJ) too.", "check_against_measurements": "This kind of step is unchecked, as the check had no such case. A check on 9 measured activation energies (of β-hydride elimination from alkyls of B, Al and Ga, and of the decay of SiH4, Si2H6 and GeH4) missed its marks, as only 5 gave a saddle in PBE0. With ωB97M-V added for such saddles, 9 of the same cases give one, and ωB97M-V is off by a mean of 10 kJ/mol (6.3%), and most on Si2H6, whose saddle lies under its products. Its changes between like molecules are 83% off, and too few are clear for a verdict.", "from_the_separate_reactants_to_the_saddle_without_tunnelling": {"enthalpy_at_298_K_kJ_per_mol": {"ωB97M-V": 64.4, "PBE0-D3(BJ)": 70.4, "r²SCAN-D4": 56.5, "ωB97M(2)": 65.2}, "agreement": "The 4 values agree on its sign. They span 14 kJ/mol, or 22% of ωB97M-V's.", "its_parts_kJ_per_mol": {"ωB97M-V electronic energy": 66.9, "spin–orbit shift": -0.1, "PBE0-D3(BJ) zero-point energy": 6.2, "heating to 298 K": -8.7}, "PBE0-D3(BJ)_entropy_at_298_K_J_per_mol_K": -190, "ωB97M-V_Gibbs_energy_at_1_bar_kJ_per_mol": {"298 K": 121, "500 K": 158, "700 K": 195}, "D3(BJ)_dispersion's_part_of_PBE0's_value_kJ_per_mol": -19.2}, "saddle_in_PBE0-D3(BJ)": {"imaginary_wavenumber_cm⁻¹": 534, "breaking": [{"bond": "O–H", "length_Å": 1.144, "order": 0.47}, {"bond": "Mo–O", "length_Å": 2.209, "order": 0.41}], "forming": [{"bond": "O–H", "length_Å": 1.239, "order": 0.37}, {"bond": "Mo–O", "length_Å": 2.228, "order": 0.39}], "moving_hydrogen's_intrinsic_charge_e": 0.36, "centre's_intrinsic_charge_e": 1.9, "atoms_Å": "Mo 0.000 0.000 0.000; C -0.529 -3.949 -1.513; C -0.318 -2.462 -1.716; C 0.842 -2.174 -2.649; O -0.125 -1.878 -0.446; H -1.378 -4.131 -0.854; H -0.722 -4.441 -2.469; H 0.360 -4.402 -1.068; H -1.226 -2.024 -2.148; H 0.640 -2.583 -3.642; H 1.008 -1.100 -2.748; H 1.758 -2.632 -2.273; C 1.458 3.568 -0.798; C 1.931 2.126 -0.790; C 3.034 1.870 -1.797; O 0.833 1.300 -1.113; H 0.654 3.707 -0.075; H 1.091 3.846 -1.788; H 2.281 4.236 -0.534; H 2.293 1.869 0.209; H 3.906 2.488 -1.575; H 3.331 0.822 -1.770; H 2.689 2.111 -2.806; C -3.246 -2.387 1.102; C -3.019 -1.096 0.336; C -4.264 -0.231 0.302; O -1.973 -0.358 0.925; H -3.515 -2.174 2.140; H -2.345 -3.003 1.097; H -4.055 -2.967 0.652; H -2.741 -1.337 -0.695; H -5.091 -0.754 -0.183; H -4.570 0.034 1.317; H -4.066 0.689 -0.247; C -1.799 2.730 2.297; C -0.685 1.720 2.480; C 0.456 2.236 3.333; O -0.168 1.402 1.209; H -2.578 2.311 1.661; H -2.235 2.990 3.264; H -1.415 3.642 1.835; H -1.093 0.815 2.935; H 0.099 2.477 4.336; H 0.885 3.138 2.891; H 1.239 1.482 3.415; C 2.989 -1.103 2.247; C 2.574 -1.427 0.823; C 3.784 -1.682 -0.058; O 1.854 -0.357 0.271; H 2.117 -0.915 2.870; H 3.624 -0.214 2.251; H 3.558 -1.931 2.674; H 1.944 -2.327 0.809; H 4.441 -0.810 -0.056; H 3.481 -1.881 -1.086; H 4.350 -2.541 0.310; C -2.022 2.337 -2.070; C -1.363 1.055 -2.540; C -2.174 0.347 -3.606; O -1.208 0.173 -1.452; H -2.090 3.052 -2.893; H -3.031 2.136 -1.705; H -1.443 2.787 -1.265; H -0.369 1.292 -2.933; H -1.667 -0.557 -3.945; H -3.157 0.069 -3.218; H -2.317 1.002 -4.468; O -0.077 -1.105 1.934; H -1.180 -0.940 1.678; H 0.115 -2.009 1.668"}}, "rates": {"method": "Transition-state theory for this one path, with no tunnelling or recrossing, for a free precursor molecule in 100 Pa of the co-reactant. It's capped where the step or its reverse would outrun the collisions of hard spheres 5 Å across. Where the two bind by over about 90 kJ/mol, most of the precursor can be held as their complex, and reacts more slowly than this. It's the forward rate alone, in the high-pressure limit, so a small molecule at a reactor's pressure can be far slower, and a surface far faster. The rates aren't checked against measurements, and an error of 10 kJ/mol changes one 8-fold at 300 °C. The methods share their entropies, whose error can be tenfold too, and isn't in the spread.", "200 °C": {"log10_of_the_rate_per_s": {"ωB97M-V": -6.9, "PBE0-D3(BJ)": -7.6, "r²SCAN-D4": -6.1, "ωB97M(2)": -7.0}, "spread_across_methods_in_powers_of_ten": 1.5, "in_ωB97M-V": {"set_by": "the saddle", "ΔH_kJ_per_mol": 64, "log10_of_the_prefactor_of_exp(−ΔH/RT)_per_s": 0.1}}, "300 °C": {"log10_of_the_rate_per_s": {"ωB97M-V": -5.6, "PBE0-D3(BJ)": -6.1, "r²SCAN-D4": -4.9, "ωB97M(2)": -5.6}, "spread_across_methods_in_powers_of_ten": 1.3, "in_ωB97M-V": {"set_by": "the saddle", "ΔH_kJ_per_mol": 64, "log10_of_the_prefactor_of_exp(−ΔH/RT)_per_s": 0.2}}, "400 °C": {"log10_of_the_rate_per_s": {"ωB97M-V": -4.6, "PBE0-D3(BJ)": -5.1, "r²SCAN-D4": -4.0, "ωB97M(2)": -4.7}, "spread_across_methods_in_powers_of_ten": 1.1, "in_ωB97M-V": {"set_by": "the saddle", "ΔH_kJ_per_mol": 64, "log10_of_the_prefactor_of_exp(−ΔH/RT)_per_s": 0.4}}}, "species": [{"species": "Mo(OiPr)6", "name": "hexaisopropoxomolybdenum", "formula": "C18H42MoO6", "spin": "singlet", "starts_relaxed": {"by the learned potential": 60, "by DFT, until clearly higher": 2}, "in_PBE0-D3(BJ)": {"bonds_to_the_centre": [{"ligand": "OiPr", "count": 1, "distances_Å": {"Mo–O": 1.913}, "bond_order": 0.8, "relaxed_force_constant_N_per_m": 261, "ligand's_intrinsic_charge_e": -0.36}, {"ligand": "OiPr", "count": 2, "distances_Å": {"Mo–O": 1.903}, "bond_order": 0.81, "relaxed_force_constant_N_per_m": 277, "ligand's_intrinsic_charge_e": -0.34}, {"ligand": "OiPr", "count": 1, "distances_Å": {"Mo–O": 1.868}, "bond_order": 0.91, "relaxed_force_constant_N_per_m": 332, "ligand's_intrinsic_charge_e": -0.27}, {"ligand": "OiPr", "count": 2, "distances_Å": {"Mo–O": 1.885}, "bond_order": 0.87, "relaxed_force_constant_N_per_m": 291, "ligand's_intrinsic_charge_e": -0.31}], "angles_degrees": {"O–Mo–O": [83, 84, 87, 89, 92, 93, 96, 97, 168, 169, 174]}, "centre's_charge_e": {"intrinsic": 1.9, "Bader": 2.94}, "dipole_moment_D": 0.74, "highest_filled_level_eV": -7.25, "orbital_gap_eV": 4.97, "zero_point_energy_kJ_per_mol": 1549.1, "entropy_at_298_K_J_per_mol_K": 875, "strongest_harmonic_infrared_bands_[cm⁻¹,km/mol]": [[608, 534], [1011, 476], [1149, 346], [1158, 392], [1191, 414]], "atoms_Å": "Mo 0.000 0.000 0.000; C -0.381 -3.506 -2.335; C -0.314 -1.993 -2.286; C 0.545 -1.430 -3.403; O 0.209 -1.587 -1.047; H -1.027 -3.894 -1.547; H -0.778 -3.841 -3.296; H 0.616 -3.932 -2.206; H -1.327 -1.581 -2.381; H 0.136 -1.702 -4.378; H 0.597 -0.343 -3.336; H 1.561 -1.827 -3.332; C 2.783 2.431 0.010; C 2.475 1.447 -1.103; C 2.811 2.003 -2.472; O 1.114 1.108 -1.073; H 2.531 2.001 0.979; H 2.199 3.344 -0.125; H 3.844 2.693 0.004; H 3.060 0.534 -0.939; H 3.873 2.247 -2.540; H 2.573 1.277 -3.251; H 2.235 2.913 -2.661; C -1.870 -2.781 2.465; C -1.804 -2.256 1.045; C -3.169 -2.196 0.385; O -1.239 -0.976 1.055; H -2.517 -2.145 3.074; H -0.876 -2.790 2.914; H -2.268 -3.797 2.482; H -1.151 -2.906 0.449; H -3.611 -3.192 0.329; H -3.837 -1.550 0.958; H -3.087 -1.790 -0.624; C -1.677 2.785 2.529; C -0.886 1.492 2.527; C 0.172 1.446 3.613; O -0.264 1.334 1.282; H -2.416 2.781 1.727; H -2.197 2.910 3.480; H -1.012 3.639 2.383; H -1.569 0.641 2.653; H -0.292 1.512 4.599; H 0.869 2.279 3.501; H 0.734 0.514 3.551; C 2.039 -2.908 1.331; C 2.519 -1.614 0.699; C 3.830 -1.146 1.301; O 1.544 -0.622 0.884; H 1.110 -3.232 0.865; H 1.868 -2.763 2.400; H 2.787 -3.694 1.204; H 2.640 -1.778 -0.379; H 3.714 -0.984 2.374; H 4.159 -0.210 0.849; H 4.609 -1.896 1.147; C -1.855 2.854 -1.572; C -1.454 1.537 -2.208; C -2.452 1.067 -3.247; O -1.331 0.565 -1.200; H -1.917 3.638 -2.329; H -2.831 2.761 -1.089; H -1.122 3.148 -0.821; H -0.467 1.659 -2.669; H -2.127 0.133 -3.706; H -3.430 0.906 -2.789; H -2.559 1.815 -4.035"}}, {"species": "H2O", "name": "water", "formula": "H2O", "smiles": "O", "spin": "singlet"}, {"species": "Mo(OH)(OiPr)5", "name": "hydroxopentaisopropoxomolybdenum", "formula": "C15H36MoO6", "spin": "singlet", "starts_relaxed": {"by the learned potential": 56, "by DFT, until clearly higher": 2}, "in_PBE0-D3(BJ)": {"bonds_to_the_centre": [{"ligand": "OH", "count": 1, "distances_Å": {"Mo–O": 1.957}, "bond_order": 0.75, "relaxed_force_constant_N_per_m": 253, "ligand's_intrinsic_charge_e": -0.43}, {"ligand": "OiPr", "count": 2, "distances_Å": {"Mo–O": 1.915}, "bond_order": 0.8, "relaxed_force_constant_N_per_m": 254, "ligand's_intrinsic_charge_e": -0.35}, {"ligand": "OiPr", "count": 3, "distances_Å": {"Mo–O": 1.863}, "bond_order": 0.93, "relaxed_force_constant_N_per_m": 342, "ligand's_intrinsic_charge_e": -0.26}], "angles_degrees": {"O–Mo–O": [81, 83, 86, 88, 93, 95, 97, 99, 165, 168, 170]}, "centre's_charge_e": {"intrinsic": 1.9, "Bader": 2.93}, "dipole_moment_D": 1.22, "highest_filled_level_eV": -7.32, "orbital_gap_eV": 5.16, "zero_point_energy_kJ_per_mol": 1328.5, "entropy_at_298_K_J_per_mol_K": 801, "strongest_harmonic_infrared_bands_[cm⁻¹,km/mol]": [[622, 479], [1016, 476], [1024, 499], [1151, 354], [1192, 350]], "atoms_Å": "Mo 0.000 0.000 0.000; O -0.841 0.909 1.516; H -0.251 1.524 1.953; C -0.794 -2.458 2.763; C 0.390 -1.517 2.643; C 1.634 -2.092 3.292; O 0.646 -1.260 1.289; H -0.999 -2.682 3.812; H -0.585 -3.396 2.243; H -1.684 -2.009 2.325; H 0.121 -0.570 3.130; H 2.477 -1.406 3.202; H 1.459 -2.285 4.353; H 1.908 -3.034 2.812; C 2.529 -2.533 -2.070; C 1.272 -2.499 -1.225; C 0.196 -3.443 -1.725; O 0.766 -1.191 -1.211; H 2.968 -3.532 -2.055; H 2.301 -2.270 -3.105; H 3.266 -1.825 -1.688; H 1.516 -2.751 -0.185; H -0.695 -3.365 -1.102; H -0.079 -3.197 -2.753; H 0.554 -4.474 -1.698; C 3.644 0.295 1.112; C 2.428 1.137 1.449; C 2.787 2.585 1.723; O 1.523 1.082 0.379; H 3.345 -0.735 0.920; H 4.362 0.305 1.935; H 4.133 0.691 0.220; H 1.948 0.715 2.343; H 3.471 2.662 2.571; H 1.894 3.172 1.948; H 3.270 3.025 0.848; C 0.355 2.670 -3.105; C 0.109 2.613 -1.611; C -0.921 3.624 -1.145; O -0.323 1.324 -1.271; H 0.734 3.653 -3.389; H -0.572 2.483 -3.651; H 1.086 1.917 -3.398; H 1.052 2.783 -1.077; H -1.101 3.519 -0.075; H -0.570 4.639 -1.341; H -1.867 3.476 -1.671; C -3.798 -1.789 0.163; C -3.018 -0.500 0.332; C -3.650 0.664 -0.404; O -1.712 -0.705 -0.146; H -3.305 -2.612 0.682; H -4.805 -1.677 0.570; H -3.878 -2.047 -0.895; H -2.937 -0.243 1.394; H -3.066 1.570 -0.249; H -3.698 0.457 -1.474; H -4.664 0.834 -0.035"}}, {"species": "iPrOH", "name": "isopropanol", "formula": "C3H8O", "smiles": "CC(C)O", "spin": "singlet"}], "run_times": ["search over shapes, conformers and spins, with the learned potential OrbMol-v2, 4 runs (3 to 67 atoms): 13 to 2,135 s each on 4 vCPUs (AMD EPYC).", "PBE0-D3(BJ) relaxations and vibrations, in the DFT code (67 atoms): 132 s on one H200.", "single points in four functionals, with PBE0's charges and bond orders, in the DFT code, 2 runs (67 to 70 atoms): 48 to 55 s each on one H200.", "PBE0-D3(BJ) relaxations and vibrations, in the DFT code, 2 runs (3 to 12 atoms): 7 to 21 s each on 4 vCPUs (AMD EPYC).", "single points in four functionals, with PBE0's charges and bond orders, in the DFT code, 2 runs (3 to 12 atoms): 13 to 40 s each on 4 vCPUs (AMD EPYC).", "PBE0-D3(BJ) relaxations and vibrations, in the DFT code (58 atoms): 1,777 s on 32 vCPUs (AMD EPYC).", "single points in four functionals, with PBE0's charges and bond orders, in the DFT code (58 atoms): 475 s on 32 vCPUs (AMD EPYC).", "PBE0 single points without and with spin–orbit coupling, in the DFT code, 2 runs (67 to 70 atoms): 59 to 75 s each on 32 vCPUs (AMD EPYC).", "PBE0 single points without and with spin–orbit coupling, in the DFT code, 2 runs (3 to 12 atoms): 3 to 5 s each on 4 vCPUs (AMD EPYC).", "PBE0 single points without and with spin–orbit coupling, in the DFT code (58 atoms): 72 s on 16 vCPUs (AMD EPYC).", "search for the saddle point, with the learned potential OrbMol-v2 (70 atoms): 7,426 s on 4 vCPUs (AMD EPYC).", "PBE0-D3(BJ) saddle search and vibrations, in the DFT code (70 atoms): 240 s on one H200."]}